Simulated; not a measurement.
{"formula": "Cs2RbTlCl4", "space_group": "P2/m", "property": "Bader charges", "method": {"name": "r²SCAN+rVV10, with Bader's analysis of the density", "program": "our DFT code", "known_error": "In our tests on over 100 crystals, our DFT code's and VASP's mean charges of an element differed by 0.01 e in the median, and by about 0.3 e at most, in perchlorates, where our DFT code's match a calculation with all the electrons."}, "notes": ["A Bader charge is not an oxidation state: in a salt it's usually smaller, and in an alloy it also counts how the atoms share the space.", "Our own script averages the atoms' charges, and gives any maximum of the density on a bond between two like atoms of a non-metal or metalloid to those atoms.", "The values leave out spin–orbit coupling.", "The remaining notes are on the crystal's structure and ground state.", "Without spin–orbit coupling, the gap in r²SCAN+rVV10 of a halide of Tl or Pb is typically about 10% too narrow.", "With spin–orbit coupling a gap in r²SCAN+rVV10 is usually too narrow, so it needn't be nearer the real one than the gap without."], "values": {"mean_charges_e": {"Cs": 0.85, "Rb": 0.85, "Tl": 0.73, "Cl": -0.82}, "mean_basin_volumes_Å3": {"Cs": 39.2, "Rb": 28.7, "Tl": 34.1, "Cl": 37.7}}, "structure": {"cell": {"a": 8.163, "b": 4.72, "c": 8.198, "beta": 109.39}, "sites": [["Cs", "1a", 0, 0, 0], ["Cs", "1e", 0.5, 0.5, 0], ["Rb", "1f", 0, 0.5, 0.5], ["Tl", "1g", 0.5, 0, 0.5], ["Cl", "2m", 0.2462, 0, 0.7309], ["Cl", "2n", 0.2588, 0.5, 0.2702]], "relaxed_in": "r²SCAN+rVV10", "starting_structure": "a calculated one from the Alexandria database"}, "ground_state": {"method": "r²SCAN+rVV10", "program": "our DFT code", "energy_above_hull_meV_per_atom": 36, "magnetic_order": "none"}, "run_times": {"this_property": ["Our DFT code, r²SCAN+rVV10 single point with Bader charges (8 atoms, 120 k-points): 19 s on 4 vCPUs (Intel Xeon)."]}}